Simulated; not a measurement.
{"material": "amorphous Al₇₈Ca₁₄Sr₈ oxynitride with 37% N", "family": "silicate glasses and oxynitrides", "design": {"base": "Al", "second": "Sr", "second_percent": 8, "third": "Ca", "third_percent": 14, "fourth": null, "fourth_percent": 0, "nitrogen": 37}, "nominal_atomic_percent": {"Al": 35.9, "Ca": 6.44, "N": 19.97, "O": 34.01, "Sr": 3.68}, "method": "One cell of this glass, which learned potentials quenched from the melt and DFT then relaxed. One cell's values scatter about the glass's. Springs kept the hot anions from pairing. So fast a quench leaves more disorder than a real glass has, and the composition may really crystallise or unmix. VASP then calculated the cells in r²SCAN+rVV10 at one k-point, without spin. A cell counts as relaxed if no force is over 0.15 eV/Å. A learned potential proposes how the ions follow a strain or a field, and directions in which it slides are pinned. That can leave one cell's modulus a fifth too high. The moduli are Voigt's averages, an upper bound. Neighbours are counted within 1.32 times the cation's usual distance to its three nearest anions, and their means are over the cations. The mean bond length averages each kind of bond's median. The formation energy is from the elements' crystals and molecules, whose runs had their own cutoff and k-meshes, with no correction. The electrons' responses are plain r²SCAN's. The spectrum is of independent electrons on a finer mesh, with the empty bands raised by HSE06's shift. Tauc's line is fitted where α is 30,000 to 200,000 per cm, and no gap is given where it ends well below the cells' lowest transitions. The index is at 633 nm, from ε∞ in a finite field, with that spectrum's dispersion.", "check_against_measurements": {"summary": "Against measurements on dense films and bulk glasses of oxides and oxynitrides, this method's mean error, and its root-mean-square error in a change, were: density 1% low and 5% (45 cases); Young's modulus 18% low and 21% (29 cases); index 1% high and 3% (34 cases); dielectric constant κ 3% low and 37% (76 cases); Tauc gap 13% low and 23% (31 cases, and 1 with no value). Over amorphous materials of all sorts, they were 1% high and 2% for 50 bond lengths, and 1% high and 13% for 53 coordination numbers. No formation energy or thermal conductivity was compared.", "properties": {"density": {"bar": "met", "least_change_taken_as_resolved": "12%"}, "Young's modulus": {"bar": "missed, with an error in a change of 21% (23% among films), against a bar of 11% and 64% for predicting no change", "least_change_taken_as_resolved": "26%"}, "refractive index": {"bar": "missed, with an error in a change of 4.1% among films, against a bar of 3.5% and 19% for predicting no change", "least_change_taken_as_resolved": "7%"}, "dielectric constant κ": {"bar": "missed, with an error in a change of 37% (45% among films), against a bar of 15% and 90% for predicting no change", "least_change_taken_as_resolved": "45%"}, "Tauc gap": {"bar": "missed, with an error in a change of 23%, against a bar of 9% and 39% for predicting no change", "least_change_taken_as_resolved": "26%"}, "mean bond length": {"bar": "missed, with an error in a change of 2.7% among films, against a bar of 2% and 22% for predicting no change", "least_change_taken_as_resolved": "4%"}, "mean coordination number": {"bar": "missed, with an error in a change of 13% (15% among films), against a bar of 10% and 69% for predicting no change", "least_change_taken_as_resolved": "17%"}}}, "atoms_in_the_cell": {"Al": 36, "Ca": 6, "N": 20, "O": 34, "Sr": 4}, "density_g_per_cm3": 3.173, "youngs_modulus_gpa": 147.975, "mean_coordination": 4.587, "mean_bond_length_angstrom": 2.052, "formation_energy_ev_per_atom": -2.511, "bulk_modulus_gpa": 112.577, "shear_modulus_gpa": 57.761, "failures": [], "structure_from_the_learned_potential": {"cubic_cell_side_angstrom": 10.775, "positions_angstrom": {"Al": [[2.765, 5.655, 6.729], [4.629, 8.036, 10.636], [7.075, 1.195, 2.209], [8.082, 9.202, 3.022], [6.675, 6.735, 4.483], [3.503, 4.07, 4.237], [10.301, 10.502, 4.914], [1.382, 6.522, 4.158], [8.533, 3.242, 0.919], [3.715, 5.405, 9.618], [2.002, 9.604, 3.304], [3.417, 1.563, 2.101], [6.367, 9.358, 8.654], [6.855, 1.425, 8.743], [2.784, 2.494, 10.177], [2.669, 2.806, 6.785], [6.667, 4.045, 2.965], [9.271, 5.383, 3.37], [9.173, 2.558, 4.319], [3.989, 8.109, 5.051], [10.477, 8.0, 2.078], [4.097, 0.122, 7.437], [1.098, 4.316, 8.716], [0.078, 4.364, 6.039], [1.229, 1.931, 4.271], [7.784, 8.008, 0.144], [1.459, 6.727, 10.212], [9.526, 7.721, 5.239], [5.658, 6.795, 7.209], [9.833, 5.522, 0.22], [8.993, 3.286, 8.526], [3.274, 0.248, 5.064], [8.812, 0.309, 10.165], [8.238, 5.178, 6.372], [5.38, 2.892, 0.361], [5.085, 10.352, 2.085]], "Ca": [[1.889, 9.964, 10.547], [6.941, 5.196, 9.832], [10.612, 0.615, 1.657], [2.753, 8.336, 7.998], [5.542, 3.744, 7.026], [9.566, 8.064, 8.374]], "N": [[5.222, 1.469, 1.602], [9.536, 4.541, 1.793], [8.418, 1.393, 0.968], [6.686, 10.317, 2.947], [9.322, 4.313, 4.96], [10.403, 6.956, 3.694], [7.796, 9.495, 9.838], [2.146, 1.524, 0.816], [3.736, 1.493, 6.249], [5.873, 0.209, 7.933], [2.287, 5.709, 8.454], [10.419, 4.0, 7.72], [8.638, 1.487, 8.706], [3.531, 4.229, 6.02], [3.251, 6.84, 10.737], [2.091, 2.741, 8.548], [3.862, 3.895, 0.012], [4.102, 9.653, 5.908], [1.374, 0.104, 4.543], [6.528, 5.753, 5.966]], "O": [[2.448, 5.317, 3.404], [2.697, 10.521, 8.469], [0.66, 4.964, 10.312], [5.169, 5.648, 8.526], [1.003, 9.264, 1.94], [3.923, 7.007, 6.447], [10.639, 2.312, 3.263], [7.431, 5.628, 3.284], [7.899, 8.098, 4.456], [9.359, 1.144, 5.367], [6.174, 7.244, 0.372], [9.635, 9.937, 3.389], [1.131, 2.883, 5.724], [7.556, 2.546, 3.435], [2.745, 2.56, 3.474], [6.738, 8.213, 7.333], [8.89, 4.02, 10.15], [0.238, 6.858, 0.87], [3.552, 10.68, 3.154], [10.542, 10.768, 10.239], [5.21, 7.537, 3.948], [9.259, 6.619, 6.562], [5.017, 4.198, 3.393], [7.68, 4.122, 7.695], [6.738, 3.854, 1.164], [2.419, 8.03, 4.089], [10.074, 9.191, 6.075], [4.278, 9.318, 0.989], [1.209, 5.828, 5.779], [0.9, 8.117, 9.268], [4.814, 8.582, 9.012], [6.044, 2.75, 9.501], [8.71, 8.273, 1.656], [8.711, 6.676, 10.147]], "Sr": [[4.428, 6.176, 2.052], [6.721, 10.168, 5.679], [1.246, 3.974, 1.717], [0.334, 0.952, 7.97]]}}, "structure_relaxed_by_dft": {"cubic_cell_side_angstrom": 10.769, "positions_angstrom": {"Al": [[2.764, 5.659, 6.726], [4.625, 8.032, 10.634], [7.068, 1.191, 2.21], [8.086, 9.197, 3.018], [6.676, 6.736, 4.473], [3.503, 4.07, 4.235], [10.295, 10.506, 4.906], [1.383, 6.522, 4.163], [8.525, 3.236, 0.915], [3.716, 5.401, 9.611], [2.003, 9.597, 3.306], [3.415, 1.562, 2.103], [6.349, 9.364, 8.652], [6.859, 1.432, 8.745], [2.779, 2.486, 10.172], [2.665, 2.801, 6.778], [6.665, 4.052, 2.966], [9.266, 5.385, 3.361], [9.168, 2.556, 4.309], [3.988, 8.107, 5.055], [10.477, 7.987, 2.06], [4.096, 0.13, 7.431], [1.101, 4.307, 8.707], [0.077, 4.361, 6.034], [1.239, 1.937, 4.267], [7.781, 7.998, 0.141], [1.458, 6.707, 10.178], [9.523, 7.716, 5.239], [5.654, 6.777, 7.192], [9.827, 5.511, 0.209], [8.991, 3.278, 8.52], [3.274, 0.246, 5.062], [8.806, 0.301, 10.168], [8.233, 5.173, 6.372], [5.374, 2.89, 0.374], [5.08, 10.338, 2.102]], "Ca": [[1.887, 9.942, 10.539], [6.939, 5.186, 9.825], [10.615, 0.617, 1.653], [2.747, 8.348, 7.983], [5.537, 3.735, 7.013], [9.561, 8.07, 8.377]], "N": [[5.214, 1.455, 1.595], [9.529, 4.537, 1.787], [8.416, 1.386, 0.969], [6.686, 10.31, 2.952], [9.318, 4.315, 4.951], [10.399, 6.952, 3.687], [7.78, 9.493, 9.836], [2.139, 1.514, 0.815], [3.75, 1.503, 6.232], [5.872, 0.228, 7.923], [2.279, 5.712, 8.453], [10.415, 3.998, 7.717], [8.645, 1.473, 8.704], [3.53, 4.23, 6.024], [3.245, 6.835, 10.725], [2.098, 2.739, 8.541], [3.852, 3.89, 0.016], [4.093, 9.651, 5.918], [1.372, 0.108, 4.541], [6.525, 5.736, 5.952]], "O": [[2.441, 5.314, 3.408], [2.681, 10.531, 8.454], [0.655, 4.946, 10.298], [5.169, 5.65, 8.525], [1.005, 9.25, 1.942], [3.923, 7.004, 6.449], [10.637, 2.311, 3.263], [7.431, 5.637, 3.274], [7.904, 8.092, 4.456], [9.335, 1.141, 5.358], [6.172, 7.23, 0.355], [9.633, 9.941, 3.383], [1.13, 2.884, 5.721], [7.544, 2.547, 3.438], [2.744, 2.567, 3.466], [6.709, 8.207, 7.339], [8.885, 4.013, 10.141], [0.245, 6.847, 0.853], [3.543, 10.682, 3.162], [10.535, 10.737, 10.244], [5.207, 7.534, 3.952], [9.253, 6.617, 6.563], [5.013, 4.202, 3.387], [7.676, 4.105, 7.685], [6.734, 3.844, 1.169], [2.417, 8.027, 4.103], [10.078, 9.188, 6.061], [4.264, 9.277, 1.033], [1.209, 5.823, 5.781], [0.899, 8.114, 9.251], [4.784, 8.63, 9.029], [6.043, 2.747, 9.512], [8.713, 8.267, 1.648], [8.708, 6.671, 10.13]], "Sr": [[4.404, 6.193, 2.055], [6.744, 10.181, 5.681], [1.252, 3.982, 1.711], [0.334, 0.936, 7.969]]}}, "run_times": ["melt and quench on the learned potential PET-MAD-S 1.6 (with VASP's single points, to correct its pressure), 6 runs (100 to 102 atoms): 6,044 to 10,255 s each on 4 vCPUs (AMD EPYC).", "r²SCAN+rVV10 relaxation in VASP, 6 runs (100 to 102 atoms): 239 to 1,529 s each on 16 vCPUs (AMD EPYC).", "r²SCAN response to a field in VASP, 4 runs (100 to 102 atoms): 1,301 to 1,741 s each on 16 vCPUs (AMD EPYC).", "r²SCAN+rVV10 force constants in VASP, 4 runs (100 to 102 atoms): 409 to 783 s each on 16 vCPUs (AMD EPYC, Intel Xeon).", "r²SCAN+rVV10 elastic constants in VASP, 6 runs (100 to 102 atoms): 560 to 1,495 s each on 16 vCPUs (AMD EPYC, Intel Xeon).", "HSE06 levels in VASP, 4 runs (100 to 102 atoms): 149 to 246 s each on 16 vCPUs (AMD EPYC, Intel Xeon).", "r²SCAN optical spectrum in VASP, 4 runs (100 to 102 atoms): 598 to 1,785 s each on 16 vCPUs (AMD EPYC, Intel Xeon)."]}